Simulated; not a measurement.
{"title": "Electromigration barriers: the Sc vacancy on Al2Sc(111)", "crystal": {"formula": "Al2Sc", "structure": "C15", "space group": "Fd-3m (227)", "r²SCAN conventional cell's edges in Å, and its angles": [7.557, 7.557, 7.557, 90.0, 90.0, 90.0]}, "face": "An ideal cut, bare and relaxed, with no search for a reconstruction or segregation. It has Al outermost. Of this plane's 4 ideal cuts it's the lowest in r²SCAN, at the exact composition. Of the 5 densest lattice planes that were compared, this has the lowest r²SCAN surface energy, as the mean of a cut's two sides. Those cuts are all between whole layers. A face with only part of its top layer wasn't among them, and can be lower.", "method": "Plane-wave PAW DFT, in a periodic slab of 60 atoms, 8.7 Å thick, with its lowest layers held, about 15 Å of vacuum and a dipole correction, at the perfect crystal's lattice at 0 K, with no spin–orbit coupling or zero-point energy. The learned potential PET-MAD proposed the starting structures, and gives none of the values. Structures and vibrations are r²SCAN's, without spin, with 0.25 eV of Gaussian smearing and k-points about 0.20 Å⁻¹ apart. Energies are single points on an interpolated mesh that is twice as fine, extrapolated from 0.15 eV of smearing to none, each with a search for lower electronic and magnetic states at 0.34 Å⁻¹. PBEsol and RPBE take those structures, scaled to their own volumes of the crystal. The smooth cutoff's middle is 360 eV in r²SCAN and 360 eV in the others. The vibrations of form 2 were run separately, in 2 minutes on an H100, and aren't among its listed runs.", "lab_check": "This method missed its lab check. The main method differed from 11 measured barriers of a metal's own adatom, on faces of Al, Cu, Ir, Rh and W, by 22% on average (9 too high), and gave no value for 1 more. Our limit for passing is 20%. Vacancies, formation energies and compounds' faces are unchecked.", "our_tests": "In r²SCAN, on pure metals, larger slabs moved 47 defects' easiest barriers on average by 5% of their mean size (0.29 eV at most, and 8 by over 10%), their formation energies by 10% (0.22 eV, and 22), and 39 activation energies by 4% (0.28 eV, and 7). Denser k-points moved barriers and activation energies by under 1% on average, and δD's prefactor by up to twofold. Compounds' faces weren't tested so. A search can miss a lower form or route. ", "about": "As this defect travels it carries 1 Sc atom the other way. A migration barrier is the highest saddle of the lowest route found on which the defect advances without end, over the lowest form that has the same atoms, which needn't lie on that route. How much it carries depends on its number too, so the activation energy adds its formation energy, with atoms taken from or given to the bulk. That is an effective energy at 300 °C, with the chemical potentials that the bulk's single defects set at the exact composition. δD is its number per area in equilibrium, with its vibrations' entropy, times its diffusion coefficient and an atom's volume, on a terrace with no steps or thermal expansion. Neither δD nor the activation energy is given where it forms for under 0.15 eV in this slab, since a face with so cheap a defect wouldn't stay as it was cut. Rates are from classical harmonic transition-state theory, with the forms in equilibrium with each other, and are poor for barriers under about 0.15 eV. All methods use r²SCAN's vibrations of all the free atoms, in which any mode under 1.0 THz counts as that, but for a saddle's unstable one. Diffusion is that of a walk on the listed hops. A hop with no prefactor of its own takes that of r²SCAN's limiting one, and a form with no vibrations of its own takes the entropy of r²SCAN's lowest. The walk's count of parallel paths can be threefold off. The temperatures stand for a working chip, an accelerated test and the hottest step in making its wiring, at zero pressure. The current's force isn't calculated here. Lengths are in Å, volumes in Å³, charges in e and moments in μB. Bader charges are rough, and are left out where the program found their basins unstable.", "search": {"about": "The potential tried hops of near atoms of either element into an empty site, and of two in a chain where one alone fell back. The defect had to stay within about 5 Å across, with at most three further misplaced atoms or empty sites, and no deeper than 1.6 Å. It sought no saddle over 7 eV. r²SCAN screened the likely hops by single points, and refined the lowest routes by climbing-image elastic bands.", "on the potential": {"forms": 10, "elastic bands": 83}, "in r²SCAN": {"single points": 9, "relaxations": 5, "elastic bands": 5}}, "supercell": [[-5.3436, 9.2554, 0.0], [-10.6872, 0.0, 0.0], [0.0, 0.0, 24.0]], "top layers of the clean face, in r²SCAN": {"Al": {"mean Bader charge": -0.41}, "Sc": {"mean Bader charge": 1.41}}, "forms, with energies over each method's lowest": [{"form": 1, "energy, eV": {"r²SCAN": 0.0, "PBEsol": 0.22, "RPBE": 0.02}, "in r²SCAN": {"parts": [{"part": "Sc vacancy", "site's depth under the top": 1.5, "neighbours": {"Al": "6 at 3.07, 3 at 3.19, 3 at 3.30", "Sc": "3 at 3.26"}, "neighbours in the perfect cell": {"Al": "6 at 3.04, 3 at 3.16, 3 at 3.26", "Sc": "3 at 3.35"}, "neighbours' mean Bader charges": {"Al": -0.46, "Sc": 1.41}}], "structure": {"elements, in order": "Al16Sc8Al28Sc7", "positions": [[-4.0077, 5.399, 6.5], [-5.3436, 7.7128, 6.5], [-6.6795, 5.399, 6.5], [-8.0154, 4.6277, 8.6815], [-1.3359, 0.7713, 6.5], [-2.6718, 3.0851, 6.5], [-4.0077, 0.7713, 6.5], [-5.3436, 0.0, 8.6815], [-9.3513, 5.399, 6.5], [-10.6872, 7.7128, 6.5], [-12.0231, 5.399, 6.5], [-2.6718, 4.6277, 8.6815], [-6.6795, 0.7713, 6.5], [-8.0154, 3.0851, 6.5], [-9.3513, 0.7713, 6.5], [0.0, 0.0, 8.6815], [-13.359, 7.7128, 8.1361], [-5.3436, 6.1702, 9.2269], [-10.6872, 3.0851, 8.1361], [-2.6718, 1.5426, 9.2269], [-8.0154, 7.7128, 8.1361], [-10.6872, 6.1702, 9.2269], [-5.3436, 3.0851, 8.1361], [-8.0154, 1.5426, 9.2269], [-14.6978, 8.4855, 10.8871], [-13.359, 6.1666, 10.8871], [-12.0202, 8.4855, 10.8871], [-13.359, 7.7125, 13.0614], [-6.667, 6.9368, 15.2423], [-5.3416, 4.6399, 15.2423], [-4.0321, 6.9267, 15.203], [-12.0224, 3.8593, 10.8789], [-10.684, 1.5413, 10.8789], [-9.3604, 3.851, 10.8294], [-10.7174, 3.0671, 13.0712], [-3.9895, 2.303, 15.2334], [-2.6716, 0.0202, 15.2334], [-1.3539, 2.303, 15.2332], [-9.3537, 8.4816, 10.879], [-8.0154, 6.1805, 10.8293], [-6.6771, 8.4816, 10.8789], [-8.0154, 7.7473, 13.0714], [-11.9983, 6.9267, 15.2028], [-10.6895, 4.6398, 15.2425], [-9.3632, 6.9361, 15.2423], [-6.6704, 3.8509, 10.8294], [-5.3468, 1.5413, 10.8789], [-4.0085, 3.8593, 10.8789], [-5.3132, 3.0672, 13.0714], [-9.3412, 2.3052, 15.2424], [-8.0154, 0.028, 15.203], [-6.6893, 2.3051, 15.2426], [-5.4107, 6.131, 12.4699], [-2.6718, 1.542, 12.4478], [-5.3409, 0.0011, 13.7394], [-10.6202, 6.131, 12.4698], [-2.6717, 4.6243, 13.7382], [-8.0154, 1.6196, 12.4699], [-0.0026, 0.001, 13.7386]]}}}, {"form": 2, "energy, eV": {"r²SCAN": 0.03, "PBEsol": 0.0, "RPBE": 0.0}, "in r²SCAN": {"parts": [{"part": "Al vacancy", "site's depth under the top": 0.0}, {"part": "Al on Sc's site", "site's depth under the top": 1.5}], "the parts' distances from each other, from an antisite's lattice site": [3.04], "its vibrations' entropy over form 1's, in k": 2.6, "its share of these defects at 300 °C": 0.97}}, {"form": 3, "energy, eV": {"r²SCAN": 0.08, "PBEsol": 0.03, "RPBE": 0.01}, "in r²SCAN": {"parts": [{"part": "Al vacancy", "site's depth under the top": 0.0}, {"part": "Al on Sc's site", "site's depth under the top": 1.5}], "the parts' distances from each other, from an antisite's lattice site": [4.87]}}, {"form": 4, "energy, eV": {"r²SCAN": 0.51, "PBEsol": 0.47, "RPBE": 0.39}, "in r²SCAN": {"parts": [{"part": "Al vacancy", "site's depth under the top": 0.0}, {"part": "Al vacancy", "site's depth under the top": 0.0}, {"part": "Al on Sc's site", "site's depth under the top": 1.5}, {"part": "Al adatom", "height over the top": 0.61, "straight beneath": "Al, 2.7 down", "neighbours": {"Al": "2 at 2.65, 1 at 2.70, 1 at 2.72, 1 at 2.75"}}], "the parts' distances from each other, from an antisite's lattice site": [4.63, 3.04, 2.99, 3.04, 2.55, 2.08], "other atoms far off any site, with that distance": [["Al", 0.62]]}}], "hops, with energies likewise": [{"hop": 1, "from form": 2, "to form": 2, "moves": ["Al goes 2.43 Å, from Al's site to Al's site"], "saddle, eV": {"r²SCAN": 0.5, "PBEsol": 0.34, "RPBE": 0.38}}, {"hop": 2, "from form": 2, "to form": 4, "moves": ["Al goes 2.52 Å, from Al's site to off the sites"], "saddle, eV": {"r²SCAN": 0.68, "PBEsol": 0.61, "RPBE": 0.54}}, {"hop": 3, "from form": 2, "to form": 4, "moves": ["Al goes 2.94 Å, from Al's site to off the sites"], "saddle, eV": {"r²SCAN": 0.84, "PBEsol": 0.78, "RPBE": 0.68}}, {"hop": 4, "from form": 2, "to form": 2, "moves": ["Sc goes 5.44 Å, from Sc's site to Sc's site", "Al goes 3.17 Å, from Sc's site to Al's site", "Al goes 3.17 Å, from Al's site to Sc's site", "Al goes 2.67 Å, from Al's site to Al's site"], "saddle, eV": {"r²SCAN": 3.58, "PBEsol": 3.8, "RPBE": 3.29}, "r²SCAN Vineyard prefactor from form 1, THz": 380.0}], "directions": {"in any direction": {"the hops in one period of r²SCAN's route, each in some orientation and sense": [4, 1, 2, 3], "limiting hop": {"r²SCAN": 4, "PBEsol": 4, "RPBE": 4}, "migration barrier, eV": {"r²SCAN": 3.58, "PBEsol": 3.8, "RPBE": 3.29, "spread": "0.51 eV, or 14% of their mean size"}, "activation energy, with its formation, eV": {"r²SCAN": 6.15, "PBEsol": 6.15, "RPBE": 5.59, "spread": "0.57 eV, or 10% of their mean size"}, "rates": {"r²SCAN unstable mode, i THz": 0.7, "r²SCAN Vineyard prefactor from form 1, in the fixed cell, THz": 380.0, "prefactor in a method with another limiting hop or lowest form, from r²SCAN's vibrations of those, as used, THz": {"PBEsol": 29.0, "RPBE": 29.0}, "log10 of the passages over one such saddle each way, per second, over the number of defects in the lowest form": {"100 °C": {"r²SCAN": -33.8, "PBEsol": -37.9, "RPBE": -31.0, "spread": 6.9}, "300 °C": {"r²SCAN": -16.9, "PBEsol": -20.0, "RPBE": -15.5, "spread": 4.5}, "400 °C": {"r²SCAN": -12.3, "PBEsol": -15.0, "RPBE": -11.2, "spread": 3.8}}}, "log10 of the defect's own diffusion coefficient at 300 °C, in cm²/s": {"r²SCAN": -33.0, "PBEsol": -35.1, "RPBE": -30.6}, "log10 of δD, in cm³/s": {"100 °C": {"r²SCAN": -89.2, "PBEsol": -89.2, "RPBE": -81.6, "spread": 7.6}, "300 °C": {"r²SCAN": -60.2, "PBEsol": -60.2, "RPBE": -55.3, "spread": 4.9}, "400 °C": {"r²SCAN": -52.2, "PBEsol": -52.2, "RPBE": -48.0, "spread": 4.2}}, "limiting saddle, in r²SCAN": {"moving atoms": [{"element": "Sc", "off the straight line": 2.03, "neighbours": {"Al": "1 at 2.77, 2 at 2.81, 1 at 2.85, 1 at 2.93"}, "moment": 0.26}, {"element": "Al", "off the straight line": 0.12, "neighbours": {"Al": "1 at 2.53, 1 at 2.62, 1 at 2.68, 1 at 2.73, 1 at 2.78", "Sc": "1 at 2.81, 1 at 3.09, 1 at 3.15"}}, {"element": "Al", "off the straight line": 0.06, "neighbours": {"Al": "1 at 2.54, 1 at 2.62, 1 at 2.70, 1 at 2.72, 1 at 2.83", "Sc": "1 at 2.85, 1 at 3.19, 1 at 3.22"}}, {"element": "Al", "off the straight line": 2.68, "neighbours": {"Al": "3 at 2.77, 1 at 2.83, 1 at 2.90, 1 at 2.95", "Sc": "1 at 2.90"}, "moment": -0.43}], "structure": {"elements, in order": "Al16Sc8Al28Sc7", "positions": [[-4.0077, 5.399, 6.5], [-5.3436, 7.7128, 6.5], [-6.6795, 5.399, 6.5], [-8.0154, 4.6277, 8.6815], [-1.3359, 0.7713, 6.5], [-2.6718, 3.0851, 6.5], [-4.0077, 0.7713, 6.5], [-5.3436, 0.0, 8.6815], [-9.3513, 5.399, 6.5], [-10.6872, 7.7128, 6.5], [-12.0231, 5.399, 6.5], [-2.6718, 4.6277, 8.6815], [-6.6795, 0.7713, 6.5], [-8.0154, 3.0851, 6.5], [-9.3513, 0.7713, 6.5], [0.0, 0.0, 8.6815], [-13.359, 7.7128, 8.1361], [-5.3436, 6.1702, 9.2269], [-10.6872, 3.0851, 8.1361], [-2.6718, 1.5426, 9.2269], [-8.0154, 7.7128, 8.1361], [-10.6872, 6.1702, 9.2269], [-5.3436, 3.0851, 8.1361], [-8.0154, 1.5426, 9.2269], [-14.6975, 8.4872, 10.8476], [-13.3642, 6.1635, 10.8929], [-12.0264, 8.4828, 10.8644], [-13.3424, 7.7122, 13.0606], [-9.5861, 7.1019, 15.3074], [-5.2222, 4.6072, 15.2524], [-4.0577, 6.9504, 15.2021], [-12.021, 3.855, 10.8857], [-10.6839, 1.5536, 10.8292], [-9.3595, 3.8506, 10.8292], [-10.702, 3.1007, 13.0815], [-4.0042, 2.3113, 15.2092], [-2.8445, 0.0569, 15.3554], [-1.3717, 2.3198, 15.2753], [-9.3412, 8.4778, 10.9128], [-8.0114, 6.1761, 10.8503], [-6.6824, 8.4779, 10.8514], [-8.0168, 7.7139, 13.1628], [-12.112, 6.9236, 15.2656], [-10.7203, 4.6748, 15.2808], [-10.8383, 9.3503, 16.3472], [-6.683, 3.8565, 10.8478], [-5.3435, 1.5453, 10.864], [-4.0035, 3.8633, 10.8914], [-5.3331, 3.0726, 13.0583], [-9.3715, 2.344, 15.247], [-8.0451, 0.0537, 15.2762], [-6.7196, 2.3525, 15.2848], [-5.4087, 6.1999, 12.5454], [-2.6109, 1.5012, 12.4917], [-5.3972, 0.0351, 13.4495], [-10.631, 6.1443, 12.4939], [-2.6328, 4.6054, 13.6787], [-8.0904, 1.5909, 12.4972], [-1.4713, -2.4189, 15.6902]]}}}}, "for reference, copper's vacancy on (111), calculated alike": {"migration barrier, eV": {"r²SCAN": 0.74, "PBEsol": 0.75, "RPBE": 0.63}, "activation energy, with its formation, eV": {"r²SCAN": 1.61, "PBEsol": 1.68, "RPBE": 1.35}}, "doubts": ["Some of these results are doubtful; see the notes after them."], "notes_on_the_results": {"doubts": ["The search found other magnetic states, lower by up to 0.07 eV in r²SCAN. Their energies are used, but their structures weren't relaxed again. r²SCAN tends to overstate metals' magnetism."]}, "run_times": ["r²SCAN relaxation of the crystal, and its stresses in each functional, in the DFT code (6 atoms): 34 s on 16 vCPUs (AMD EPYC).", "r²SCAN relaxation of the clean face in the DFT code (15 atoms): 8 s on 16 vCPUs (AMD EPYC).", "r²SCAN relaxation, 4 runs (59 to 60 atoms): 14 to 43 s each on 16 vCPUs (AMD EPYC, Intel Xeon, Intel Xeon 6975P-C).", "r²SCAN single point, with a search for lower electronic states, in the DFT code, 6 runs (59 to 60 atoms): 32 to 58 s each on one H100.", "PBEsol single point, with a search for lower electronic states, in the DFT code, 4 runs (59 to 60 atoms): 54 to 133 s each on 16 vCPUs (AMD EPYC, Intel Xeon 6975P-C, Intel Xeon Platinum 8259CL, Intel Xeon Platinum 8488C).", "RPBE single point, with a search for lower electronic states, in the DFT code, 4 runs (59 to 60 atoms): 108 to 201 s each on 16 vCPUs (Intel Xeon, Intel Xeon 6975P-C).", "r²SCAN vibrations in the DFT code, 2 runs (59 to 60 atoms): 339 to 536 s each on 16 vCPUs (AMD EPYC, Intel Xeon).", "search for forms and paths on a learned potential, 2 runs (59 atoms): 876 to 1,653 s each on 16 vCPUs (AMD EPYC, Intel Xeon).", "r²SCAN single points on proposed structures in the DFT code (59 atoms): 37 s on 16 vCPUs (AMD EPYC 9R45).", "r²SCAN single point, with a search for lower electronic states, in the DFT code, 3 runs (59 atoms): 311 to 512 s each on 16 vCPUs (AMD EPYC, Intel Xeon 6975P-C).", "r²SCAN single points on proposed structures in the DFT code (59 atoms): 14 s on one H100.", "r²SCAN climbing-image elastic band in the DFT code, 5 runs (59 atoms): 19 to 48 s each on one H100.", "r²SCAN relaxation, 2 runs (59 atoms): 11 to 13 s each on one H100.", "PBEsol single point, with a search for lower electronic states, in the DFT code, 5 runs (59 atoms): 14 to 18 s each on one H100.", "RPBE single point, with a search for lower electronic states, in the DFT code, 5 runs (59 atoms): 13 to 19 s each on one H100.", "r²SCAN vibrations, for some of the atoms, in the DFT code, 3 runs (59 atoms): 40 to 51 s each on one H100."]}